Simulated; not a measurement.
{"formula": "Sc2CoCuSn2", "space_group": "P3m1", "property": "orbital make-up of the electronic states", "method": {"name": "r²SCAN, with Löwdin's projections of the states", "program": "our DFT code", "known_error": "In our tests on 61 crystals, our DFT code and VASP agreed within 0.05 eV on a centre and 1 point on a share nine times in ten, but another choice of orbitals often changes a share by 10 to 60% of itself, and typically moves a centre by 0.1 eV, or by 0.3 for an early metal's d and 0.7 for a metal's p."}, "notes": ["Our DFT code projects the states on free atoms' orbitals, made orthogonal by Löwdin's method, and our own script averages over energy, so counts and shares are approximate.", "A shell's centre is the mean energy of the middle 80% of its filled states, over all its element's atoms, and its marks are the means around their 10% and 90% points. Its count includes its share of the bonds, so a formally empty shell has one too.", "Energies are from the Fermi level, and states are counted down to −12 eV, or −17 for Sc 3d, Sn 5s and Sn 5p. A shell may have gaps between its marks, so its centre is a mean and needn't be a level. Weight in a distant band can pull a mark far out, and the centre too.", "Densities of states are of both spins, and are converged to about 5%, except beside narrow peaks and in dips. Those at the Fermi level are averaged over about 0.1 eV, so beside a steep edge they take in its tail.", "The rest of the states lies in shells that aren't named, such as most elements' outer s, or in no orbital, as between the atoms. Most metals' empty p shells aren't projected on, so their neighbours' counts and shares take in part of that weight.", "The d shell of Sc is wide enough to take in part of the neighbours' states, so its weight in the filled states and at the Fermi level can be too high.", "These states are calculated without spin–orbit coupling, which would split Sn 5p.", "The remaining notes are on the crystal's structure and ground state.", "r²SCAN puts the magnetic metals Cr, Fe and Co too low in energy beside many of their compounds, so one that has been made can seem unstable, most of all where that element is among its competing phases.", "A non-collinear magnetic order, of which none was calculated, may be lower.", "r²SCAN can give a metal moments that are too large, or that the real one lacks, and can choose the wrong order."], "caution": "The crystal's structure or ground state is in some doubt; see the notes after the results.", "values": {"filled_shells": {"Sc 3d": {"electrons_per_atom": 1.9, "centre_eV": -1.83, "lower_mark_eV": -5.5, "upper_mark_eV": -0.3}, "Co 3d": {"electrons_per_atom": 7.8, "centre_eV": -2.01, "lower_mark_eV": -3.4, "upper_mark_eV": -0.7}, "Cu 3d": {"electrons_per_atom": 9.7, "centre_eV": -3.29, "lower_mark_eV": -3.9, "upper_mark_eV": -2.4}, "Sn 5s": {"electrons_per_atom": 1.4, "centre_eV": -7.87, "lower_mark_eV": -9.0, "upper_mark_eV": -4.3}, "Sn 5p": {"electrons_per_atom": 3.4, "centre_eV": -2.68, "lower_mark_eV": -4.8, "upper_mark_eV": -0.7}}, "states_at_the_fermi_level_per_eV_per_atom": 0.46, "mean_states_per_eV_per_atom_in_ranges_from_the_fermi_level": {"−1.5 to 0 eV": 0.81, "−0.3 to 0 eV": 0.5, "0 to 0.3 eV": 0.37, "0 to 1.5 eV": 0.45}, "shares_at_the_fermi_level_percent": {"Sc 3d": 43, "Co 3d": 28, "Sn 5p": 18, "Cu 3d": 4, "the rest": 7}, "states_at_the_fermi_level_per_eV_per_atom_of_its_element": {"Sc 3d": 0.59, "Co 3d": 0.77, "Cu 3d": 0.1, "Sn 5s": 0.006, "Sn 5p": 0.25}}, "structure": {"cell": {"a": 4.39, "c": 6.779}, "sites": [["Sc", "1a", 0, 0, 0], ["Sc", "1a", 0, 0, 0.4893], ["Co", "1b", "1/3", "2/3", 0.1793], ["Cu", "1c", "2/3", "1/3", 0.6629], ["Sn", "1b", "1/3", "2/3", 0.7668], ["Sn", "1c", "2/3", "1/3", 0.2598]], "relaxed_in": "r²SCAN", "starting_structure": "a calculated one, made by putting other elements into a structure from the Materials Project or the Crystallography Open Database and relaxing it with the learned potential PET-OMat"}, "ground_state": {"method": "r²SCAN", "program": "our DFT code", "energy_above_hull_meV_per_atom": 41, "magnetic_order": "antiferromagnetic"}, "notes_on_the_results": {"notes": ["Within 1.5 eV of the Fermi level the density of states, per eV and atom and averaged over about 0.1 eV, is highest (1.13) at −1.10 eV. Within 1.5 eV of the Fermi level it is lowest (0.21) at +0.40 eV.", "The remaining notes are on the crystal's structure and ground state.", "In its magnetic order, a distortion shifts atoms by up to 0.01 Å, which is averaged out in the structure that is given."]}, "run_times": {"this_property": ["Our DFT code, r²SCAN single point with density of states (12 atoms, 486 k-points, 2,560-point k-mesh for the density of states, spin-polarised): 4.7 min on 16 vCPUs (AMD EPYC)."]}}